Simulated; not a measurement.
{"formula": "Mg2CrF6", "space_group": "P4_2/mnm", "property": "refractive index and optical absorption", "method": {"name": "r²SCAN+U by independent particles, moved to HSE06's gap, without excitons, local fields, phonons or spin–orbit coupling", "program": "dft", "known_error": "We have no test on magnets, and in our tests on 54 other crystals with direct gaps over 1.2 eV, it missed the refractive index measured below the gap by 3% on average."}, "notes": ["The onsets share the error of HSE06's gap. In our tests on 44 magnetic insulators of 3d metals, HSE06 missed the measured gap, mostly an edge of absorption, by 0.7 eV on average, and was usually too wide.", "The remaining notes are on the crystal's structure and ground state.", "In our tests on five chlorides and bromides, the gap in r²SCAN with a U was up to 1.5 eV too narrow. We have tested no fluoride, whose gap may be several eV too narrow.", "r²SCAN+U can choose the wrong magnetic order, or give one to a crystal that really has none."], "caution": "Some of these results are doubtful; see the notes after them.", "values": {"refractive_index_at_long_wavelengths": 1.42, "electronic_permittivity": 2.03, "refractive_index_at_589_nm": 1.43, "refractive_index_at_589_nm_by_polarisation": {"across c": 1.43, "along c": 1.44}, "birefringence_at_long_wavelengths": 0.011, "birefringence_at_589_nm": 0.011, "abbe_number": 98, "onset_of_direct_absorption_at_1_per_μm_eV": 7.48, "onset_above_band_gap_eV": 3.76, "onset_of_direct_absorption_at_10_per_μm_eV": 9.21, "direct_absorption_at_589_nm_per_μm": 0, "efficiency_of_an_ideal_solar_cell_0.5_μm_thick_by_direct_absorption_percent": 0.1}, "structure": {"cell": {"a": 4.634, "c": 9.571}, "sites": [["Mg", "4e", 0, 0, 0.332], ["Cr", "2a", 0, 0, 0], ["F", "4f", 0.3058, 0.3058, 0], ["F", "8j", 0.2976, 0.2976, 0.3229]], "relaxed_in": "r²SCAN+U (U = 1 eV on Cr)", "starting_structure": "a guess, made by putting other elements into a known structure and scaling its cell"}, "ground_state": {"method": "r²SCAN+U", "program": "dft", "energy_above_hull_meV_per_atom": 33, "magnetic_order": "ferromagnetic", "kind_of_order_is_decided_in_this_method": false}, "notes_on_the_results": {"notes": ["Every transition is moved up by 1.94 eV, which makes the least direct gap 3.73 eV, as in HSE06. That is also its band gap, to within 0.02 eV.", "The transition across r²SCAN+U's least direct gap, at M, is forbidden or nearly so: its Kane energy 2|p|²/m is under 0.01 eV. No transition at that point up to 3.0 eV higher has a mean Kane energy of 1 eV.", "Direct absorption that is under 1 per μm, but can still matter in a thick piece, begins at the least direct gap of 3.73 eV.", "Some polarisation reaches 1 per μm at 3.93 eV, but from 4.01 to 6.11 eV none does, and only at 7.68 eV do they all. By axis, it is first reached at 7.68 eV across c and 3.93 eV along c. In between, the strongest absorption falls back to 0.00 per μm, at 4.17 eV.", "Up to 11 eV, the mean ε₂, smoothed, has a peak of 1.0 at 10.4 eV.", "The shift exceeds the gap that it corrects, so the strength of the absorption near the edge is uncertain. Where that absorption is strong, the index is uncertain too, even at long wavelengths. In a magnet one shift for all transitions is crude, and those within an ion's own shell, which colour many such crystals, are missing.", "A weaker band lies below the main absorption, and the onset at 1 per μm may be either's.", "The remaining notes are on the crystal's structure and ground state.", "The lowest calculated mixture of competing phases rests on the fitted energy of Cr, with which that metal's compounds are usually off by 0.1 eV for each of its atoms, and seldom by over 0.3. Alloys and other metal-rich compounds of Cr are left out in r²SCAN+U, and one of them might lower the mixture.", "The magnetic order is undecided, since the lowest states are too close to rank with confidence.", "The gap depends on the order: in r²SCAN+U and on the same k-points, another state, with opposed spins and no net moment, has a gap that is 0.13 eV wider."]}, "run_times": {"this_property": ["HSE06 single point with band energies (18 atoms, 75 k-points, bands at 5 k-points, spin-polarised): 65 s on 16 vCPUs (AMD EPYC).", "r²SCAN+U single point with independent-particle optics, 2 runs (18 atoms, 192 k-points, spin-polarised): 52 s (1 k-point for the optics, 35 empty bands) and 20 min (58 empty bands) on 4 vCPUs (AMD EPYC).", "Together these used 99 vCPU-minutes."]}}